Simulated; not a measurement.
{"formula": "LaSnF7", "space_group": "P2_1/c", "property": "lattice thermal conductivity", "of": {"temperature_K": 600}, "method": {"name": "the phonons' Boltzmann equation with three-phonon, four-phonon and isotope scattering, and wave-like tunnelling between branches, on forces from r²SCAN", "program": "The DFT code, phono3py 4.13 and FourPhonon 1.3, with our own scripts for the force constants", "known_error": "In our tests near 300 K, some in PBEsol, crystals that were too anharmonic for this method or had imaginary modes came out at 0.3 to 4 times the measured value."}, "notes": ["The crystal is taken as perfectly ordered, and any mixing of its elements on one kind of site, as in a solid solution, would usually lower the conductivity, and greatly if their masses differ widely.", "An element's sites are numbered in the order in which the structure lists them.", "Wavevectors q are in the reciprocal axes of the conventional cell.", "The values leave out spin–orbit coupling.", "The remaining notes are on the crystal's structure and ground state.", "The gap of a halide in r²SCAN is typically 25 to 35% too narrow, by our tests."], "caution": "Some of these results are doubtful; see the notes after them.", "structure": {"cell": {"a": 9.32, "b": 5.746, "c": 12.536, "beta": 118.23}, "sites": [["La", "4e", 0.1889, 0.2409, 0.2645], ["Sn", "4e", 0.2734, 0.7446, 0.0424], ["F", "4e", 0.0342, 0.7387, 0.9484], ["F", "4e", 0.037, 0.6008, 0.7313], ["F", "4e", 0.2592, 0.5523, 0.1678], ["F", "4e", 0.2697, 0.0219, 0.1335], ["F", "4e", 0.2833, 0.0414, 0.4585], ["F", "4e", 0.2878, 0.5571, 0.4196], ["F", "4e", 0.4876, 0.2344, 0.363]], "relaxed_in": "r²SCAN", "starting_structure": "a calculated one from the Materials Project"}, "values": {"conductivity_W_per_m_K": null}, "ground_state": {"method": "r²SCAN", "program": "dft", "energy_above_hull_meV_per_atom": 0, "magnetic_order": "none"}, "notes_on_the_results": {"notes": ["The conductivity isn't settled, since at 600 K the calculated widths of its phonons are on average 9.8% of their frequencies, and we trust this perturbation theory only up to 8%. Without four-phonon scattering, whose calculated rates are unsure once they are so high, the mean width would be 5.8%. The fitted force constants give no imaginary phonon.", "The solution itself came to 1.07 W/(m K), as a mean over directions. That and the figures below may be far off, and count as no values. In our tests, crystals that were too anharmonic mostly came out at 0.4 to 0.9 times their measured conductivities, but CuI at 4 times. The force constants were fitted to the forces in 70 randomly displaced supercells, with Born charges found by perturbation theory with r²SCAN.", "By direction, the solution came to 0.99 W/(m K) along a, 1.09 along b and 1.11 along c.", "The heat capacity is 2.41 MJ/(m³ K). In displacements as large as classical thermal motion's, the cubic forces are 27% of the harmonic ones. The strongest bonds set that figure, which says little of a loosely held atom. Over all the modes, most of which carry little heat, the phonons' widths are on average 9.8% of their frequencies, and would be 5.8% without four-phonon scattering. Four-phonon collisions make 28% of the scattering of those that carry the heat.", "Half of the heat is carried by phonons below 35 cm⁻¹, and nine tenths below 242, in a spectrum that reaches 630 and whose widest gap runs from 412 to 455. Half is carried by free paths of over 8.2 nm, in modes that hold 0.52% of the heat capacity. Half is carried by phonons that are faster than 2.6 km/s, and half by those that live longer than 3.3 ps. These medians follow whichever modes still carry the heat, so more scattering can raise them.", "By frequency, in steps of 50 cm⁻¹ from zero, the shares of the heat are 74, 11, 3, 2, 1, 2, 1, 1, 0 and 3%, with 3% above 500. By branch, counted from the lowest at each wavevector, the first 6 carry 37, 27, 14, 1, 1 and 0%, and the other 102 together 20%.", "These are the 8 modes with the largest shares of the heat on this mesh of 135 wavevectors, each with its number of equivalent wavevectors, its frequency, speed and lifetime, and their joint share: branch 1 at q = (1/5, 1/9, −1/3), ×4, 20 cm⁻¹, 3.4 km/s, 8.3 ps, 6.4%; branch 1 at q = (0, 1/9, 1/3), ×4, 21 cm⁻¹, 2.6 km/s, 8.1 ps, 3.7%; branch 2 at q = (0, 1/9, 1/3), ×4, 35 cm⁻¹, 3.6 km/s, 4.1 ps, 3.5%; branch 1 at q = (0, 1/9, 0), ×2, 13 cm⁻¹, 2.1 km/s, 26 ps, 3.2%; branch 2 at q = (1/5, 1/9, −1/3), ×4, 25 cm⁻¹, 2.6 km/s, 7.3 ps, 3.2%; branch 1 at q = (1/5, 1/9, 0), ×4, 23 cm⁻¹, 2.8 km/s, 6.5 ps, 3.1%; branch 1 at q = (1/5, 0, 0), ×2, 16 cm⁻¹, 1.8 km/s, 20 ps, 2.4%; branch 1 at q = (1/5, 0, −1/3), ×2, 21 cm⁻¹, 2.8 km/s, 6.9 ps, 2.3%. The modes nearest Γ also stand for the longer waves that the mesh misses, so their shares, and those of the lowest frequencies, depend on the mesh. The four-phonon rates are sampled at random, so the lifetime and share of a mode that is scattered mostly that way can be far off.", "It would be 24% higher without four-phonon scattering, the same with one isotope of each element, and the same by relaxation times, which treat every collision as resisting the flow. Tunnelling between modes gives 50% of it, or 0.54 W/(m K), which is left out of the shares of the heat above. Our own correction for the longest sound waves, which phono3py's mesh samples poorly, gives 9% of the conductivity. In grains of 100 nm, whose walls scatter every phonon, it is 1.00 W/(m K), or 93% as much. Of the heat in those grains, tunnelling aside, half is carried below 38 cm⁻¹ and nine tenths below 282, and the lowest three branches carry 75%. With the bulk crystal's tunnelling, the conductivity within such a grain is 0.93 W/(m K) along a, 1.03 along b and 1.04 along c. Tunnelling isn't calculated again for the mean values without four-phonon scattering, with one isotope of each element and in grains, but is held at 0.54 W/(m K).", "By the fitted force constants, the lowest optical mode at Γ is 52 cm⁻¹, with 76% of its kinetic energy on F (23% on F5 and 18% on F6) and 20% on La; and the lowest mode of the waves that double the cell, at q = (1/2, 0, 0), is 29 cm⁻¹, moving the atoms mostly along b, with 38% of its kinetic energy on La, 32% on F and 30% on Sn. Under 40 cm⁻¹ the fit can be off by tens of cm⁻¹, and can hide a weak instability.", "At 600 K its phonons are strongly damped. Heat then also shifts their frequencies, which is left out, and can change the value by a third or more.", "A separate calculation of its harmonic spectrum, by frozen waves, found no imaginary mode at its own wavevectors."]}, "run_times": {"this_property": ["Drawing of randomly displaced supercells: 4 s on 4 vCPUs (AMD EPYC).", "r²SCAN single point, 74 runs: from 14 s (144 atoms, 2 k-points) to 86 s (180 atoms, 4 k-points) on 16 vCPUs, summing to 41 min.", "r²SCAN DFPT permittivity and Born charges with their ground state (36 atoms, 18 k-points, further k-points of its own for the field's response): 30 s on 16 vCPUs (AMD EPYC).", "phono3py and FourPhonon, phonon Boltzmann transport with three-phonon scattering and randomly sampled four-phonon processes, after a fit of force constants to given forces (36 atoms, 135 three-phonon q-points): 13 min on 16 vCPUs (AMD EPYC).", "Together these used 15 vCPU-hours."]}}